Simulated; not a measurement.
{"formula": "Ce3Si6N11", "space_group": "P4bm", "property": "magnetic ground state among collinear orders", "method": {"name": "r²SCAN", "program": "dft", "known_error": "On compounds of Ce, Yb and the actinides in our tests, it told rightly whether a magnet has a net moment or is an antiferromagnet in 29 of 41, and gave moments to 30 of 43 that have no magnetic order."}, "notes": ["The moments are spins alone, and a site's is that within a sphere whose radius is about 0.4 of its atom's shortest bond.", "A label such as Ce1 counts that element's sites, in the structure's order.", "r²SCAN leaves the 4f electron of trivalent Ce at the Fermi level, which can make an insulator a metal. A partly filled 4f shell has several states in r²SCAN, and a calculation can end in one that is up to 0.1 eV per atom above the lowest.", "Beside the open 4f shell of trivalent Ce, Eu or Yb, the gap in r²SCAN usually opens at the 4f levels, and was 4 to 8 times too narrow in our tests on five oxides.", "The moment on Ce is the spin alone, without the orbital moment, which opposes the spin and is usually larger."], "caution": "Some of these results are doubtful; see the notes after them.", "values": {"magnetic_order": "ferromagnetic", "kind_of_order_is_decided_in_this_method": false, "net_moment_μB_per_formula_unit": 3.0, "magnetisation_T": 0.14, "site_moments_μB": {"Ce1": 0.95, "Ce2": 0.95}, "list_of_orders_from_another_structure_or_filling": [{"order": "parallel spins", "energy_meV_per_magnetic_atom": 0}, {"order": "spins opposed in none of the Ce1–Ce2 pairs at 3.72 Å, all of the Ce1–Ce1 pairs at 4.85 Å and none of the Ce2–Ce2 pairs at 5.26 Å", "energy_meV_per_magnetic_atom": 0.2}, {"order": "spins opposed in all of the Ce1–Ce2 pairs at 3.72 Å, none of the Ce1–Ce1 pairs at 4.85 Å and none of the Ce2–Ce2 pairs at 5.26 Å", "energy_meV_per_magnetic_atom": 2.4}]}, "structure": {"cell": {"a": 10.133, "c": 4.853}, "sites": [["Ce", "2a", 0, 0, 0], ["Ce", "4c", 0.1805, 0.6805, 0.0052], ["Si", "4c", 0.3827, 0.8827, 0.0469], ["Si", "8d", 0.0787, 0.2093, 0.5357], ["N", "2b", 0.5, 0, 0.0719], ["N", "4c", 0.3465, 0.8465, 0.7], ["N", "8d", 0.0749, 0.2312, 0.1832], ["N", "8d", 0.0797, 0.8215, 0.6457]], "relaxed_in": "r²SCAN", "starting_structure": "a calculated one from the Materials Project"}, "ground_state": {"method": "r²SCAN", "program": "dft", "energy_above_hull_meV_per_atom": 0}, "notes_on_the_results": {"notes": ["Opposed spins lay about as low or lower in the rougher runs, and that order may not have been relaxed in the structure by which parallel spins then gained, so the kind of order isn't decided.", "By their coarse meshes of k-points, the list's energies can be several meV off.", "The runs in the list of orders had another structure, spin state or filling of the orbitals than the ground state, so their energies don't measure the coupling of its spins.", "The pairs that N bridges at over 140° are Ce–N–Ce at 5.17 Å (166°) and 5.26 Å (143°).", "This is the lowest state found from 28 collinear starts. The list's distances and energies, per Ce, are from rougher runs with fewer k-points, on one structure close to the final one. With the two compared states relaxed and with the full k-points, the best other state (spins opposed in half of the Ce1–Ce2 pairs at 3.72 Å, all of Ce1–Ce1 at 4.85 Å and all of Ce2–Ce2 at 5.26 Å) lies 1.3 meV per Ce higher. The list leaves out further states, from +2.5 up.", "Parallel spins gain 78 meV per Ce on leaving the crystal's symmetry, under which the electrons share a degenerate level's orbitals equally. That comes from filling some of those orbitals rather than others, together with the distortion, and mostly from the filling if the atoms hardly move.", "Spin–orbit coupling, which the search of orders leaves out, splits an f shell's levels by itself, so the real crystal may gain nothing by distorting.", "A distortion to a lower symmetry shifts atoms by up to 0.01 Å, which is averaged out in the structure that is given."]}}